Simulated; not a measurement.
{"formula": "SrMg3SnN4", "space_group": "Cm", "property": "Pockels effect", "method": {"name": "r²SCAN perturbation theory for χ⁽²⁾, the Raman tensors, the Born charges and the vibrations at Γ, in a clamped cell at 0 K and at low optical frequency", "program": "The DFT code, with our own scripts for combining those by Veithen, Gonze and Ghosez's formula", "known_error": "In our tests on three crystals whose gaps in r²SCAN are under 1.5 eV, CdSe's r was 0.9 times the measured one, GaAs's 1.4 times, and CuCl's had the wrong sign."}, "notes": ["r is in Voigt's notation, with x along a, y along b and z normal to both. Symmetry gives the entries that aren't listed, and all change sign in the inverted crystal.", "Each largest value is over all polarisations of the light and directions of the field. The field's sense, which isn't given, is the one that makes r positive, and its parts' signs follow that.", "A field E changes the refractive index n by −n³rE/2.", "The electrons' and the ions' parts are given for the six largest entries only.", "The values leave out spin–orbit coupling.", "The remaining notes are on the crystal's structure and ground state.", "The gap in r²SCAN is typically 20 to 30% too narrow, by our tests."], "values": {"largest_r_pm_per_V": 6.65, "largest_n3r_pm_per_V": 90.6, "largest_n3r_over_the_permittivity_along_the_field_pm_per_V": 5.58, "of_the_largest_r": {"light_polarised": "at θ = 18° from z and φ = 180° from x", "field": "at θ = 56° from z and φ = 180° from x", "electrons_part_pm_per_V": 2.02, "ions_part_pm_per_V": 4.64, "clamped_permittivity_along_the_field": 17.0, "vibrations_that_give_most": [{"frequency_cm-1": 150, "part_pm_per_V": 2.11, "kinetic_energy": "39% on N, 34% on Mg, 15% on Sr and 12% on Sn"}, {"frequency_cm-1": 243, "part_pm_per_V": 1.91, "kinetic_energy": "48% on Mg, 35% on N and 12% on Sn"}]}, "of_the_largest_n3r_over_the_permittivity": {"light_polarised": "at θ = 31° from z and φ = 0° from x", "field": "at θ = 66° from z and φ = 0° from x", "refractive_index": 2.396, "r_pm_per_V": 6.37, "electrons_part_pm_per_V": 2.72, "ions_part_pm_per_V": 3.65, "clamped_permittivity_along_the_field": 15.7, "vibrations_that_give_most": [{"frequency_cm-1": 243, "part_pm_per_V": 1.96, "kinetic_energy": "48% on Mg, 35% on N and 12% on Sn"}, {"frequency_cm-1": 106, "part_pm_per_V": 0.71, "kinetic_energy": "60% on Sr, 23% on Sn and 11% on N"}]}, "r_pm_per_V": {"r31": 6.27, "r53": 3.7, "r11": 2.94, "r62": -2.64, "r33": -1.74, "r21": 1.16, "r51": 0.74, "r42": 0.63, "r13": 0.38, "r23": -0.1}, "electrons_parts_pm_per_V": {"r31": 2.04, "r53": 2.07, "r11": 0.57, "r62": -0.41, "r33": -0.08, "r21": -0.4}, "ions_parts_pm_per_V": {"r31": 4.23, "r53": 1.63, "r11": 2.37, "r62": -2.23, "r33": -1.66, "r21": 1.56}, "refractive_indices_for_light_polarised": {"at θ = 68° from z and φ = 180° from x": 2.376, "along b": 2.377, "at θ = 22° from z and φ = 0° from x": 2.396}}, "structure": {"cell": {"a": 12.083, "b": 3.453, "c": 8.53, "beta": 134.4}, "sites": [["Sr", "2a", 0, 0, 0], ["Mg", "2a", 0.176, 0, 0.8396], ["Mg", "2a", 0.3687, 0, 0.5541], ["Mg", "2a", 0.8035, 0, 0.1846], ["Sn", "2a", 0.6291, 0, 0.458], ["N", "2a", 0.2334, 0, 0.6591], ["N", "2a", 0.3999, 0, 0.1829], ["N", "2a", 0.5886, 0, 0.8559], ["N", "2a", 0.7475, 0, 0.3628]], "relaxed_in": "r²SCAN", "starting_structure": "a calculated one, made by putting other elements into a structure from the Materials Project or the Crystallography Open Database and relaxing it with the learned potential PET-OMat"}, "ground_state": {"method": "r²SCAN", "program": "dft", "energy_above_hull_meV_per_atom": 34, "magnetic_order": "none"}, "notes_on_the_results": {"notes": ["The electrons' response keeps r²SCAN's own gap, which is about 1.4 eV on its k-mesh, though a mesh can miss the band edges. The cell is clamped, as above its acoustic resonances, so the part that a piezoelectric strain adds is left out.", "The product n³r is largest for about the same light and field as r.", "The remaining notes are on the crystal's structure and ground state.", "The crystal lies 34 meV per atom above another structure of this formula, one built by analogy with a form of SrMg₃SiN₄, in space group I4_1/a."]}, "run_times": {"this_property": ["r²SCAN DFPT Raman tensors and χ⁽²⁾ with their ground state (9 atoms, 147 k-points, 720-point k-mesh for the density and further k-points of its own for the field's response): 7.0 min on 16 vCPUs (Intel Xeon).", "r²SCAN DFPT Γ-point phonons, permittivity and Born charges with their ground state (9 atoms, 180 k-points, 810-point k-mesh for the density and further k-points of its own for the field's response): 2.1 min on 16 vCPUs (Intel Xeon).", "Together these used 2.4 vCPU-hours."]}}